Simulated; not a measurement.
{"formula": "Sc2PdZn", "space_group": "P4/mmm", "property": "orbital make-up of the electronic states", "method": {"name": "r²SCAN, with Löwdin's projections of the states", "program": "our DFT code", "known_error": "In our tests on 61 crystals, our DFT code and VASP agreed within 0.05 eV on a centre and 1 point on a share nine times in ten, but another choice of orbitals often changes a share by 10 to 60% of itself, and typically moves a centre by 0.1 eV, or by 0.3 for an early metal's d and 0.7 for a metal's p."}, "notes": ["Our DFT code projects the states on free atoms' orbitals, made orthogonal by Löwdin's method, and our own script averages over energy, so counts and shares are approximate.", "A shell's centre is the mean energy of the middle 80% of its filled states, over all its element's atoms, and its marks are the means around their 10% and 90% points. Its count includes its share of the bonds, so a formally empty shell has one too.", "In our tests against measurement (in arXiv:1505.05245 and arXiv:2007.11150), r²SCAN put the d states of Zn and Cd 1.6 to 3.2 eV too high.", "Energies are from the Fermi level, and states are counted down to −12 eV, or −17 for Sc 3d and Zn 3d. A shell may have gaps between its marks, so its centre is a mean and needn't be a level. Weight in a distant band can pull a mark far out, and the centre too.", "Densities of states are of both spins, and are converged to about 5%, except beside narrow peaks and in dips. Those at the Fermi level are averaged over about 0.1 eV, so beside a steep edge they take in its tail.", "The rest of the states lies in shells that aren't named, such as most elements' outer s, or in no orbital, as between the atoms. Most metals' empty p shells aren't projected on, so their neighbours' counts and shares take in part of that weight.", "The d shell of Sc is wide enough to take in part of the neighbours' states, so its weight in the filled states and at the Fermi level can be too high."], "caution": "The crystal's structure or ground state is in some doubt; see the notes after the results.", "values": {"filled_shells": {"Sc 3d": {"electrons_per_atom": 1.9, "centre_eV": -1.9, "lower_mark_eV": -4.5, "upper_mark_eV": -0.3}, "Pd 4d": {"electrons_per_atom": 9.3, "centre_eV": -3.59, "lower_mark_eV": -4.3, "upper_mark_eV": -2.7}, "Zn 3d": {"electrons_per_atom": 9.9, "centre_eV": -7.31, "lower_mark_eV": -7.4, "upper_mark_eV": -7.2}}, "states_at_the_fermi_level_per_eV_per_atom": 0.62, "mean_states_per_eV_per_atom_in_ranges_from_the_fermi_level": {"−1.5 to 0 eV": 0.59, "−0.3 to 0 eV": 0.62, "0 to 0.3 eV": 0.65, "0 to 1.5 eV": 0.97}, "shares_at_the_fermi_level_percent": {"Sc 3d": 62, "Pd 4d": 6, "Zn 3d": 1, "the rest": 31}, "states_at_the_fermi_level_per_eV_per_atom_of_its_element": {"Sc 3d": 0.77, "Pd 4d": 0.16, "Zn 3d": 0.015}}, "structure": {"cell": {"a": 4.666, "c": 3.33}, "sites": [["Sc", "2e", 0, 0.5, 0.5], ["Pd", "1a", 0, 0, 0], ["Zn", "1c", 0.5, 0.5, 0]], "relaxed_in": "r²SCAN", "starting_structure": "a calculated one from the Alexandria database"}, "ground_state": {"method": "r²SCAN", "program": "our DFT code", "energy_above_hull_meV_per_atom": 5, "magnetic_order": "none"}, "notes_on_the_results": {"notes": ["Within 1.5 eV of the Fermi level the density of states, per eV and atom and averaged over about 0.1 eV, is highest (1.58) at +0.90 eV. It stays above half of that from +0.53 to +1.13 eV. Within 1.5 eV of the Fermi level it is lowest (0.46) at the lower end of that range.", "The remaining notes are on the crystal's structure and ground state.", "Another structure of this formula, one from OQMD in space group P4/mmm too but with its atoms arranged differently, lies 5 meV per atom below the crystal."]}, "run_times": {"this_property": ["Our DFT code, r²SCAN single point with density of states (4 atoms, 704 k-points, 3,920-point k-mesh for the density of states): 23 s on 4 vCPUs (Intel Xeon)."]}}